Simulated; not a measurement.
{"formula": "In3AsTe3", "space_group": "Cm", "property": "Seebeck coefficient against doping and temperature", "of": {"carriers": "electrons"}, "method": {"name": "Boltzmann equation at a constant relaxation time, on r²SCAN's bands with spin–orbit coupling and without rVV10", "program": "The DFT code and BoltzTraP2 26.3.1", "known_error": "In our tests on six undoped semimetals at 300 K, it had the wrong sign in four, and missed the measured coefficients by 9 to 177 μV/K. In later tests with the DFT code on ScAs and WSi₂, whose bands overlap by over 1 eV, it had the right signs, and missed their small coefficients by up to 7 μV/K. In our tests on 18 doped crystals with gaps under 1 eV in r²SCAN, it missed 76 measured coefficients by 24 μV/K in the median, and nine in ten by under 100."}, "notes": ["BoltzTraP2 interpolated the bands from 265 k-points that symmetry leaves distinct, and misses further points near the edges by about 2 meV.", "The undoped values hang on the gap, and the coefficient above all on the assumption that electrons and holes have the same relaxation time.", "Each mass is that of one parabolic band with as many electrons and the same conductivity or Seebeck coefficient. Those are of the electrons alone, and count the undoped crystal's own among them.", "The values without an axis are for grains of all orientations side by side. In so low a symmetry the axes are the conductivity's principal ones, which are found anew at each doping and temperature.", "While one sign of carrier conducts, the coefficient depends on how the relaxation time changes with energy, and not on its length. The second set of values has scattering in proportion to the density of states, which in doped crystals missed measurements by more, nearly always falling short, and sometimes had the wrong sign.", "Doping only moves the Fermi level in the static crystal's bands, which is crude at 10²¹ per cm³. Phonon drag and polarons are left out, and whether the crystal can be so doped or so heated isn't calculated.", "The remaining notes are on the crystal's structure and ground state.", "The ground state's two gaps alone don't show whether spin–orbit coupling has inverted the bands."], "caution": "Some of these results are doubtful; see the notes after them.", "structure": {"cell": {"a": 14.467, "b": 4.343, "c": 7.574, "beta": 99.51}, "sites": [["In", "2a", 0, 0, 0], ["In", "2a", 0.2426, 0, 0.774], ["In", "2a", 0.4942, 0, 0.5207], ["As", "2a", 0.4293, 0, 0.8245], ["Te", "2a", 0.1902, 0, 0.1027], ["Te", "2a", 0.6894, 0, 0.5347], ["Te", "2a", 0.9116, 0, 0.3126]], "relaxed_in": "r²SCAN+rVV10", "starting_structure": "a calculated one, made by putting other elements into a structure from the Materials Project or the Crystallography Open Database and relaxing it with the learned potential PET-OMat"}, "values": {"net_doping_per_cm3": [1e+18, 1e+19, 1e+20, 1e+21], "seebeck_coefficient_microvolt_per_K": {"300 K": [-145, -61, null, null], "600 K": [-86, -108, -65, null], "900 K": [-76, -106, -105, null]}, "seebeck_coefficient_with_scattering_by_density_of_states_microvolt_per_K": {"300 K": [-104, -18, null, null], "600 K": [-93, -46, 21, null], "900 K": [-77, -59, 14, null]}, "seebeck_coefficient_by_axis_microvolt_per_K": {"best conducting": {"300 K": [-124, -58, null, null], "600 K": [-16, -95, -70, null], "900 K": [0, -62, -108, null]}, "second": {"300 K": [-162, -67, null, null], "600 K": [-140, -122, -66, null], "900 K": [-140, -143, -106, null]}, "third": {"300 K": [-163, -60, null, null], "600 K": [-156, -111, -55, null], "900 K": [-149, -136, -97, null]}}, "conductivity_over_relaxation_time_1e18_per_ohm_m_s": {"300 K": [0.35, 2.2, null, null], "600 K": [1.1, 2.2, 12, null], "900 K": [2.3, 2.9, 11, null]}, "conductivity_over_relaxation_time_by_axis_1e18_per_ohm_m_s": {"best conducting": {"300 K": [0.48, 2.7, null, null], "600 K": [1.5, 2.7, 14, null], "900 K": [3.2, 3.7, 14, null]}, "second": {"300 K": [0.31, 2.2, null, null], "600 K": [0.96, 2.2, 14, null], "900 K": [2.2, 2.9, 13, null]}, "third": {"300 K": [0.27, 1.7, null, null], "600 K": [0.73, 1.6, 7.5, null], "900 K": [1.5, 2.0, 7.2, null]}}, "undoped_seebeck_coefficient_microvolt_per_K": {"300 K": -97, "600 K": -71, "900 K": -71}, "undoped_seebeck_coefficient_with_scattering_by_density_of_states_microvolt_per_K": {"300 K": -170, "600 K": -99, "900 K": -79}, "undoped_seebeck_coefficient_by_axis_microvolt_per_K": {"best conducting": {"300 K": -13, "600 K": 8, "900 K": 9}, "second": {"300 K": -161, "600 K": -136, "900 K": -139}, "third": {"300 K": -219, "600 K": -161, "900 K": -150}}, "undoped_conductivity_over_relaxation_time_1e18_per_ohm_m_s": {"300 K": 0.17, "600 K": 0.99, "900 K": 2.3}, "undoped_conductivity_over_relaxation_time_by_axis_1e18_per_ohm_m_s": {"best conducting": {"300 K": 0.27, "600 K": 1.4, "900 K": 3.2}, "second": {"300 K": 0.13, "600 K": 0.88, "900 K": 2.1}, "third": {"300 K": 0.11, "600 K": 0.66, "900 K": 1.4}}, "undoped_carriers_of_each_sign_per_cm3": {"300 K": 4.3e+17, "600 K": 3.5e+18, "900 K": 1e+19}, "fermi_level_above_the_conduction_band_bottom_eV": {"300 K": [0.03, 0.17, null, null], "600 K": [0.07, 0.16, 0.48, null], "900 K": [0.12, 0.16, 0.44, null]}, "conductivity_mass_in_electron_masses": {"300 K": [0.091, 0.13, null, null], "600 K": [0.12, 0.14, 0.24, null], "900 K": [0.15, 0.16, 0.25, null]}, "seebeck_mass_in_electron_masses": {"300 K": [0.074, 0.097, null, null], "600 K": [0.092, 0.1, 0.24, null], "900 K": [0.12, 0.13, 0.28, null]}, "highest_power_factor_over_relaxation_time_1e10_W_per_m_K2_s": {"300 K": 0.91, "600 K": 5.4, "900 K": 16}, "doping_at_that_power_factor_per_cm3": {"300 K": 3e+18, "600 K": 1e+20, "900 K": 1e+20}, "seebeck_coefficient_at_that_power_factor_microvolt_per_K": {"300 K": -105, "600 K": -66, "900 K": -106}, "with_a_coefficient_of_at_least_100_microvolt_per_K": {"highest_power_factor_over_relaxation_time_1e10_W_per_m_K2_s": {"600 K": 2.7}, "doping_at_that_power_factor_per_cm3": {"600 K": 1e+19}, "seebeck_coefficient_at_that_power_factor_microvolt_per_K": {"600 K": -100}}, "gap_of_these_bands_eV": 0.08}, "ground_state": {"method": "r²SCAN+rVV10", "program": "dft", "energy_above_hull_meV_per_atom": 9, "magnetic_order": "none"}, "notes_on_the_results": {"notes": ["The undoped crystal's own electrons and holes change the coefficient by 10 μV/K or more up to 10¹⁸ per cm³ at 300 K, up to 10¹⁹ at 600 K and up to 10¹⁹ at 900 K, and the second set's often at heavier doping and lower temperature too. Those values hang on the gap, and on giving electrons and holes the same relaxation time. r²SCAN usually makes a gap too narrow. HSE06 gives these bands a gap of 0.37 eV.", "The bands have a gap of 0.08 eV, against a gap of 0.13 eV without spin–orbit coupling. A narrow gap or an overlap can change much with the method, and these results with it.", "Within 0.3 eV of their bottom, the conduction bands have minima at Γ (one valley).", "A null Seebeck coefficient at one doping is where the Fermi level would lie over 0.5 eV beyond the gap, which wasn't calculated.", "The highest power factor is sought among the dopings of 10¹⁷ to 10²¹ per cm³ that give the coefficient the carriers' own sign, and leave the Fermi level within 0.5 eV of the gap. At 600 and 900 K it is still rising at one of those limits. At 600 K its coefficient is under 100 μV/K in size, so the carriers' own conduction of heat would leave a poor thermoelectric.", "The remaining notes are on the crystal's structure and ground state.", "In r²SCAN+rVV10, a gap as narrow as this crystal's is often half the real one, or less."]}, "run_times": {"this_property": ["r²SCAN single point, 2 runs (7 atoms): 5 s (48 k-points) and 30 s (160 k-points) on 4 vCPUs.", "r²SCAN single point with band energies, 3 runs (7 atoms, 96 k-points): from 11 s (bands at 5 k-points) to 34 s (bands at 141 k-points) on 4 vCPUs, summing to 72 s.", "r²SCAN+SOC single point with band energies, 4 runs (7 atoms, 80 k-points): from 25 s (bands at 50 k-points) to 68 s (bands at 113 k-points) on 16 vCPUs (AMD EPYC), summing to 2.9 min.", "BoltzTraP2, band interpolation and Boltzmann transport (7 atoms, 12 bands, 265 irreducible k-points): 13 s on 4 vCPUs (Intel Xeon).", "BoltzTraP2, band interpolation and search for valleys (7 atoms, 12 bands, 265 irreducible k-points): 8 s on 4 vCPUs (Intel Xeon).", "Together these used 55 vCPU-minutes."]}}